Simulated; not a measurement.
{"formula": "Ag4In2Ga", "space_group": "P3m1", "property": "plasma frequency and Fermi velocity", "method": {"name": "r²SCAN", "program": "The DFT code and BoltzTraP2 26.3.1", "known_error": "In our tests on 28 metals, its plasma frequencies missed the measured ones by 13% in the median and were mostly too high, most of all in the magnets Fe and FeSn, at 1.7 and 2.6 times the measured."}, "notes": ["BoltzTraP2 interpolated the bands from 1117 irreducible k-points. The sums over the Fermi surface are at 300 K, without spin–orbit coupling. The plasma frequency is Drude's, unscreened. All electrons are taken to have one mean free path λ, which isn't calculated. Correlations that make electrons heavier are left out."], "structure": {"cell": {"a": 3.111, "c": 15.944}, "sites": [["Ag", "1a", 0, 0, 0], ["Ag", "1a", 0, 0, 0.2607], ["Ag", "1b", "1/3", "2/3", 0.4018], ["Ag", "1b", "1/3", "2/3", 0.6996], ["In", "1c", "2/3", "1/3", 0.5502], ["In", "1c", "2/3", "1/3", 0.8494], ["Ga", "1c", "2/3", "1/3", 0.1311]], "relaxed_in": "r²SCAN", "starting_structure": "a calculated one from the Alexandria database"}, "values": {"plasma_frequency_eV": 7.21, "rms_fermi_velocity_1e5_m_per_s": 11.1, "resistivity_times_mean_free_path_1e-16_ohm_m2": 11.1, "lowest_plasma_frequency_eV": 6.98, "highest_plasma_frequency_eV": 7.32, "resistivity_times_mean_free_path_along_best_axis_1e-16_ohm_m2": 10.3, "resistivity_times_mean_free_path_along_worst_axis_1e-16_ohm_m2": 13.4}, "ground_state": {"method": "r²SCAN", "program": "dft", "energy_above_hull_meV_per_atom": 82, "magnetic_order": "none"}, "notes_on_the_results": {"notes": ["The plasma frequency is 7.32 eV in the ab plane and 6.98 along c, with a root mean square of 7.21. On their own k-mesh, these sums have 0.31 states per eV and atom at the Fermi level.", "The resistivity times λ is 10.3 × 10⁻¹⁶ Ω m² in the ab plane and 13.4 along c, with a harmonic mean of 11.1."]}, "run_times": {"this_property": ["r²SCAN single point with band energies, 2 runs (7 atoms, 441 k-points): 21 s (bands at 61 k-points) and 38 s (bands at 181 k-points) on 4 vCPUs (AMD EPYC).", "r²SCAN single point with band energies, 5 runs (7 atoms, 441 k-points): from 17 s (bands at 320 k-points) to 46 s (bands at 1,117 k-points) on 16 vCPUs (AMD EPYC), summing to 2.1 min.", "BoltzTraP2, band interpolation and Boltzmann transport, 4 runs (7 atoms, 5 bands): from 15 s (181 irreducible k-points) to 28 s (1,117 irreducible k-points) on 4 vCPUs (AMD EPYC), summing to 77 s.", "Together these used 42 vCPU-minutes."]}}